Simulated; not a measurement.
{"formula": "CsBr2", "space_group": "I4/mmm", "property": "refractive index and optical absorption", "method": {"name": "r²SCAN+rVV10 by independent particles, moved to HSE06's gap, without excitons, local fields, phonons or spin–orbit coupling", "program": "dft", "known_error": "In our tests on 54 crystals with direct gaps over 1.2 eV, it missed the refractive index measured below the gap by 3% on average, while Abbe numbers were about a quarter too high, and absorption near the edge was often only half the measured."}, "notes": ["Local fields, which are strong in a molecule or a molecular ion, would lower the index most along its bonds, and can halve the birefringence.", "The onsets share the error of HSE06's gap. In our tests on 150 semiconductors to which it gave 1 to 4 eV, HSE06 missed the measured gap by 0.3 eV on average, and was up to about 1 eV too narrow in ionic ones.", "Coordinates of k are in the reciprocal axes of the conventional cell.", "The remaining notes are on the crystal's structure and ground state.", "The gap of a halide in r²SCAN+rVV10 is typically 25 to 35% too narrow, by our tests."], "caution": "Some of these results are doubtful; see the notes after them.", "values": {"refractive_index_at_long_wavelengths": 2.11, "electronic_permittivity": 4.45, "refractive_index_at_589_nm": 2.56, "refractive_index_at_589_nm_by_polarisation": {"across c": 1.66, "along c": 3.76}, "birefringence_at_long_wavelengths": 1.199, "birefringence_at_589_nm": 2.104, "abbe_number": null, "onset_of_direct_absorption_at_1_per_μm_eV": 2.62, "onset_above_band_gap_eV": 0.01, "onset_of_direct_absorption_at_10_per_μm_eV": 2.63, "direct_absorption_at_589_nm_per_μm": 0, "efficiency_of_an_ideal_solar_cell_0.5_μm_thick_by_direct_absorption_percent": 10.2}, "structure": {"cell": {"a": 4.834, "c": 21.786}, "sites": [["Cs", "4e", 0, 0, 0.1435], ["Br", "4e", 0, 0, 0.3086], ["Br", "4e", 0, 0, 0.4425]], "relaxed_in": "r²SCAN+rVV10", "starting_structure": "a calculated one from the Alexandria database"}, "ground_state": {"method": "r²SCAN+rVV10", "program": "dft", "energy_above_hull_meV_per_atom": 30, "magnetic_order": "none"}, "notes_on_the_results": {"notes": ["Every transition is moved up by 0.50 eV, which makes the least direct gap 2.62 eV, as in HSE06. That is also its band gap, to within 0.02 eV.", "The transition across r²SCAN+rVV10's least direct gap, at the zone-boundary point k = (0, 0, 1), is allowed: its Kane energy 2|p|²/m is 4.17 eV, as a mean over polarisations (0.00 across c and 13 along c).", "Some polarisation reaches 1 per μm at 2.62 eV, and at 2.89 eV all of them do, a spread of 0.26 eV. By axis, it is first reached at 2.89 eV across c and 2.62 eV along c.", "Up to 10 eV, the mean ε₂, smoothed by 0.1 eV, has peaks of 20 at 3.0 eV and 3.9 at 9.2 eV.", "The mean index rises by 0.9833 from 656 to 486 nm, for an Abbe number of 1.6, which doesn't count, since the crystal absorbs at or near those wavelengths.", "Sunlight (AM1.5G) offers 4.9 mA/cm² above the band gap of 2.61 eV, of which a film 500 nm thick on a mirror, with no reflection at its front, absorbs 4.8. With only the radiative loss of a perfect absorber with that gap, a film's efficiency would be 10.2%.", "Spin–orbit coupling, which is left out, narrows the band gap by 0.06 eV, and may move the onsets by as much.", "The remaining notes are on the crystal's structure and ground state.", "The crystal's relaxation began in space group P-1 with 6 atoms in the primitive cell, and ended within 0.03 Å of the higher symmetry of space group I4/mmm."]}, "run_times": {"this_property": ["HSE06 single point with band energies (6 atoms, 50 k-points, bands at 9 k-points): 8 s on 16 vCPUs (AMD EPYC).", "r²SCAN+rVV10 single point with independent-particle optics (6 atoms, 72 k-points, 36-point k-mesh for the optics, 66 bands, k·p interpolation between the k-points): 40 s on 4 vCPUs (Intel Xeon).", "r²SCAN+rVV10 single point with independent-particle optics (6 atoms, 72 k-points, 1 k-point for the optics, 15 empty bands): 19 s on 4 vCPUs (AMD EPYC).", "Together these used 6.1 vCPU-minutes."]}}